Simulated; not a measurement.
{"material": "amorphous Ta₂O₅ on Si₃Ge", "family": "amorphous insulators on silicon, germanium and other cubic channels", "design": {"channel": "Si3Ge", "host": "Ta", "guest": null, "share": 0.2, "nitrogen": 0}, "what": "one periodic stack of amorphous Ta₂O₅ and Si₃Ge(001), with two interfaces", "formula": "Ta32Ge24O96Si64", "method": "A stack is periodic, with two abrupt interfaces on Si₃Ge(001), and has no native oxide, interlayer, hydrogen or fixed charge. The insulator has just enough extra anions to take the electrons of the faces' cut bonds. The channel is an unstrained, ordered cell of eight atoms, and not a random alloy. The insulator was melted and quenched between the faces by the learned potential PET-MAD, with every mass set to 25 u, under restraints that keep the channel whole, its back bonds free of anions, the anions apart and the film unpolarised. Then r²SCAN relaxed it for up to about eight steps at one k-point, with the channel's inner planes held, and lined up the two sides by the potentials at their atoms. The insulator's edges are medians over 6 cells of the glass alone, which PET-MAD quenched and r²SCAN relaxed. They are from PBE0 with 1/ε∞ of exact exchange, in one snapshot of PET-MAD's zero-point and 300 K vibrations. The channel's edges are HSE06's at r²SCAN's lattice, with the valence edge raised as spin–orbit coupling raises r²SCAN's. The code is our DFT code, but for the channel's lattice and spin–orbit shift and the glass's ε∞, which are VASP's.", "check_against_measurements": {"summary": "This method failed its check, against internal photoemission from one group on 12 channels and photoemission from seven groups on silicon. Between channels, a change in the insulator's conduction edge over the channel's valence edge was 0.68 eV off (root mean square), where 0.5 was allowed and predicting no change gives 0.70. A change of insulator was 0.69 eV off for electrons, against 0.64, and 0.87 for holes, against 0.92. Without silica, both were about twice as far off as predicting no change. Against internal photoemission, the conduction edges of insulators other than silica lay 0.5 eV too low on silicon, on average, and 0.5 eV too high on germanium. Barriers for holes were 0.7 eV too high on average, and Al₂O₃'s and HfO₂'s on silicon 0.9 to 2.3 eV too high. Nine of the alloy channels weren't compared, SiGe among them. The channel's gap, which the barrier for electrons subtracts, is unchecked, as are the density, the permittivity and the bonds.", "properties": {}}, "caveats": ["The potential feels no long-range field, and it sets where the ions near the interface end up, and so the interface's dipole. Melting eight pairs again in r²SCAN moved their mean barriers by up to 0.7 eV, and the standard errors leave that out.", "A stack has a gap if r²SCAN gives it over 0.3 eV at its one k-point. The others are averaged in, and the mean is unsound if they are the majority.", "By our own rule, a cell is partly crystallised if its cations' strongest Bragg peak is over half a perfect crystal's. Glassy ones have 0.15 to 0.4 of it, and some lie between.", "The hybrid's gaps of these glasses can miss those of real films by about 2 eV either way. Silica's is 9.9 eV against a measured 8.9 (Afanas'ev and Stesmans, 2000)."], "against_photoemission": "This very pair wasn't compared. In the check's Ta₂O₅ on Si, the barrier for holes is 0.53 eV above one group's measured value. This design may miss by another amount.", "this_stack": {"electron_barrier_ev": 0.805, "hole_barrier_ev": 3.959, "r2scan_gap_at_one_k_point_ev": 0.911}, "mean_of_all_stacks": {"electron_barrier_ev": 0.82, "hole_barrier_ev": 3.944, "percent_with_a_gap": 90.0}, "partly_crystallised": false, "strongest_bragg_peak_of_the_cations": 0.216, "mean_atom_of_the_channel_faces": {"bonds_to_insulator_anions": 2.062, "bonds_to_insulator_cations": 0.0, "bonds_along_the_face": 0.0, "share_with_under_four_bonds": 0.0}, "largest_force_left_ev_angstrom": 0.076, "quench_ps": 13.8, "structure_from_learned_potential": {"lattice_angstrom": [[10.99, 0.0, 0.0], [0.0, 10.99, 0.0], [0.0, 0.0, 31.67]], "sites_fractional": [["Si", 0.0294, 0.026, 0.4389], ["Si", 0.2261, 0.2355, 0.4315], ["Si", 0.0048, 0.4765, 0.4355], ["Si", 0.2819, 0.7569, 0.4296], ["Si", 0.4627, 0.9763, 0.4318], ["Si", 0.7806, 0.2905, 0.4407], ["Si", 0.5186, 0.5369, 0.4353], ["Si", 0.7372, 0.7239, 0.4359], ["Ge", 0.1217, 0.3682, 0.3859], ["Si", 0.3693, 0.1256, 0.39], ["Ge", 0.1242, 0.8721, 0.3945], ["Si", 0.3913, 0.6321, 0.3848], ["Ge", 0.6231, 0.3772, 0.3964], ["Si", 0.8779, 0.1311, 0.3975], ["Ge", 0.6245, 0.8718, 0.3945], ["Si", 0.8856, 0.6228, 0.3942], ["Si", 0.9924, 0.2444, 0.3463], ["Ge", 0.2465, 0.9984, 0.3468], ["Si", 0.9997, 0.7501, 0.3489], ["Ge", 0.254, 0.5019, 0.3465], ["Si", 0.5008, 0.2506, 0.3493], ["Ge", 0.7521, 0.0039, 0.3511], ["Si", 0.5091, 0.7576, 0.3442], ["Ge", 0.7533, 0.5006, 0.3491], ["Si", 0.1236, 0.1264, 0.3036], ["Si", 0.3764, 0.3736, 0.3036], ["Si", 0.1236, 0.6264, 0.3036], ["Si", 0.3764, 0.8736, 0.3036], ["Si", 0.6236, 0.1264, 0.3036], ["Si", 0.8764, 0.3736, 0.3036], ["Si", 0.6236, 0.6264, 0.3036], ["Si", 0.8764, 0.8736, 0.3036], ["Si", 0.9986, 0.0014, 0.2612], ["Si", 0.2514, 0.2486, 0.2612], ["Si", 0.9986, 0.5014, 0.2612], ["Si", 0.2514, 0.7486, 0.2612], ["Si", 0.4986, 0.0014, 0.2612], ["Si", 0.7514, 0.2486, 0.2612], ["Si", 0.4986, 0.5014, 0.2612], ["Si", 0.7514, 0.7486, 0.2612], ["Ge", 0.1236, 0.3736, 0.2178], ["Si", 0.3764, 0.1264, 0.2178], ["Ge", 0.1236, 0.8736, 0.2178], ["Si", 0.3764, 0.6264, 0.2178], ["Ge", 0.6236, 0.3736, 0.2178], ["Si", 0.8764, 0.1264, 0.2178], ["Ge", 0.6236, 0.8736, 0.2178], ["Si", 0.8764, 0.6264, 0.2178], ["Si", 0.9986, 0.2486, 0.1735], ["Ge", 0.2514, 0.0014, 0.1735], ["Si", 0.9986, 0.7486, 0.1735], ["Ge", 0.2514, 0.5014, 0.1735], ["Si", 0.4986, 0.2486, 0.1735], ["Ge", 0.7514, 0.0014, 0.1735], ["Si", 0.4986, 0.7486, 0.1735], ["Ge", 0.7514, 0.5014, 0.1735], ["Si", 0.1236, 0.1264, 0.1301], ["Si", 0.3764, 0.3736, 0.1301], ["Si", 0.1236, 0.6264, 0.1301], ["Si", 0.3764, 0.8736, 0.1301], ["Si", 0.6236, 0.1264, 0.1301], ["Si", 0.8764, 0.3736, 0.1301], ["Si", 0.6236, 0.6264, 0.1301], ["Si", 0.8764, 0.8736, 0.1301], ["Si", 0.9967, 0.0022, 0.0874], ["Si", 0.2522, 0.2483, 0.087], ["Si", 0.0037, 0.4949, 0.0877], ["Si", 0.2514, 0.7516, 0.0885], ["Si", 0.4972, 0.9967, 0.0865], ["Si", 0.7548, 0.2465, 0.0878], ["Si", 0.4993, 0.4968, 0.0898], ["Si", 0.7546, 0.746, 0.0864], ["Ge", 0.1068, 0.35, 0.0437], ["Si", 0.3736, 0.1216, 0.0426], ["Ge", 0.1145, 0.8663, 0.0455], ["Si", 0.3769, 0.6225, 0.0489], ["Ge", 0.6121, 0.3582, 0.0474], ["Si", 0.8852, 0.1338, 0.0425], ["Ge", 0.615, 0.86, 0.0434], ["Si", 0.885, 0.6214, 0.0437], ["Si", 0.9994, 0.2098, 0.9809], ["Ge", 0.2186, 0.0121, 0.0015], ["Si", 0.0319, 0.7173, 0.9987], ["Ge", 0.2337, 0.5026, 0.0102], ["Si", 0.5229, 0.2126, 0.9994], ["Ge", 0.7373, 0.0077, 0.0068], ["Si", 0.5184, 0.7035, 0.0011], ["Ge", 0.734, 0.4984, 0.0091], ["O", 0.3976, 0.0394, 0.8958], ["Ta", 0.8844, 0.4097, 0.8193], ["O", 0.5528, 0.249, 0.7166], ["Ta", 0.4937, 0.1436, 0.671], ["O", 0.8898, 0.6121, 0.7201], ["Ta", 0.3892, 0.886, 0.5967], ["Ta", 0.9296, 0.1229, 0.755], ["O", 0.4614, 0.7409, 0.613], ["O", 0.9232, 0.7796, 0.6305], ["O", 0.0901, 0.4884, 0.4777], ["Ta", 0.3689, 0.6212, 0.6493], ["O", 0.4538, 0.7778, 0.7722], ["O", 0.7963, 0.2561, 0.5839], ["O", 0.5375, 0.4974, 0.917], ["O", 0.645, 0.0094, 0.5835], ["Ta", 0.7068, 0.3069, 0.7343], ["Ta", 0.7779, 0.0909, 0.6071], ["O", 0.7712, 0.4141, 0.9625], ["O", 0.8571, 0.6493, 0.8583], ["O", 0.8773, 0.8694, 0.88], ["O", 0.8818, 0.0275, 0.8122], ["O", 0.1139, 0.1172, 0.9773], ["O", 0.0211, 0.8029, 0.7139], ["Ta", 0.8595, 0.8954, 0.5202], ["O", 0.7201, 0.998, 0.5057], ["O", 0.8302, 0.5125, 0.5491], ["O", 0.6406, 0.7413, 0.8986], ["O", 0.9943, 0.7825, 0.9541], ["O", 0.112, 0.6293, 0.8778], ["O", 0.2254, 0.8488, 0.5884], ["Ta", 0.5447, 0.6322, 0.7739], ["O", 0.1696, 0.6206, 0.7511], ["O", 0.1115, 0.8541, 0.8811], ["Ta", 0.7128, 0.7288, 0.8446], ["Ta", 0.5704, 0.0534, 0.5285], ["O", 0.416, 0.0071, 0.635], ["O", 0.796, 0.3811, 0.872], ["O", 0.2738, 0.9712, 0.746], ["O", 0.8796, 0.0117, 0.5656], ["O", 0.9281, 0.5755, 0.9285], ["O", 0.0647, 0.1442, 0.7167], ["Ta", 0.1319, 0.6965, 0.5754], ["Ta", 0.7014, 0.0496, 0.8194], ["O", 0.2362, 0.3416, 0.8991], ["Ta", 0.2756, 0.4795, 0.752], ["O", 0.6263, 0.1144, 0.9877], ["O", 0.7256, 0.1551, 0.7742], ["O", 0.4459, 0.9384, 0.5443], ["Ta", 0.3855, 0.1363, 0.8444], ["O", 0.1379, 0.6199, 0.9876], ["Ta", 0.7455, 0.3709, 0.5436], ["O", 0.7482, 0.7933, 0.6905], ["O", 0.7366, 0.402, 0.7842], ["O", 0.5183, 0.9927, 0.7096], ["O", 0.4726, 0.2645, 0.9552], ["O", 0.2283, 0.6077, 0.5408], ["O", 0.0161, 0.5831, 0.5939], ["O", 0.5502, 0.6405, 0.8384], ["O", 0.5263, 0.073, 0.8194], ["O", 0.3587, 0.7756, 0.6855], ["O", 0.2287, 0.0144, 0.8468], ["O", 0.2498, 0.6513, 0.4632], ["O", 0.6851, 0.8805, 0.8176], ["Ta", 0.0461, 0.9673, 0.8338], ["O", 0.0178, 0.3421, 0.9569], ["O", 0.3319, 0.1563, 0.6988], ["O", 0.6332, 0.6156, 0.992], ["O", 0.1327, 0.1304, 0.4502], ["O", 0.89, 0.3888, 0.4482], ["Ta", 0.4035, 0.8829, 0.7271], ["O", 0.0046, 0.0682, 0.8811], ["Ta", 0.9811, 0.7247, 0.8969], ["Ta", 0.4504, 0.355, 0.5792], ["O", 0.7264, 0.0958, 0.8767], ["O", 0.851, 0.2394, 0.7155], ["O", 0.4403, 0.496, 0.7746], ["O", 0.5032, 0.0542, 0.473], ["O", 0.9767, 0.9704, 0.4828], ["O", 0.2586, 0.9253, 0.9555], ["Ta", 0.1826, 0.4737, 0.8662], ["O", 0.7677, 0.7792, 0.5576], ["O", 0.87, 0.9823, 0.7308], ["O", 0.6561, 0.1416, 0.65], ["O", 0.3207, 0.3924, 0.5451], ["O", 0.2184, 0.6397, 0.6284], ["O", 0.4347, 0.2501, 0.6262], ["O", 0.4342, 0.5067, 0.4764], ["Ta", 0.0137, 0.6841, 0.7593], ["O", 0.7917, 0.9482, 0.9573], ["O", 0.3257, 0.4541, 0.9675], ["O", 0.4357, 0.4925, 0.6171], ["O", 0.5974, 0.4343, 0.5593], ["O", 0.808, 0.7846, 0.4749], ["O", 0.5323, 0.2117, 0.547], ["O", 0.017, 0.8064, 0.8022], ["O", 0.7122, 0.4406, 0.6973], ["Ta", 0.7435, 0.6109, 0.6905], ["O", 0.0157, 0.4107, 0.8681], ["O", 0.0881, 0.0684, 0.7869], ["O", 0.6327, 0.624, 0.451], ["O", 0.7561, 0.602, 0.6315], ["O", 0.4545, 0.7224, 0.9553], ["O", 0.7359, 0.2843, 0.4914], ["O", 0.3414, 0.5269, 0.6985], ["Ta", 0.2209, 0.1501, 0.7424], ["O", 0.3045, 0.1889, 0.7949], ["Ta", 0.8538, 0.0319, 0.9099], ["Ta", 0.8929, 0.8745, 0.6812], ["Ta", 0.2781, 0.9143, 0.897], ["O", 0.7123, 0.656, 0.7869], ["O", 0.21, 0.3338, 0.7374], ["Ta", 0.2641, 0.4938, 0.4932], ["O", 0.3414, 0.5432, 0.885], ["O", 0.9659, 0.5435, 0.7937], ["O", 0.3709, 0.7845, 0.8799], ["O", 0.2706, 0.3317, 0.467], ["O", 0.4402, 0.2786, 0.8685], ["O", 0.8922, 0.1651, 0.9459], ["O", 0.9961, 0.7731, 0.547], ["Ta", 0.4018, 0.3846, 0.9197], ["Ta", 0.861, 0.668, 0.5879], ["O", 0.3692, 0.8678, 0.4479], ["Ta", 0.8943, 0.4144, 0.9215], ["Ta", 0.4839, 0.655, 0.9], ["O", 0.5816, 0.6329, 0.7149], ["O", 0.8766, 0.0215, 0.6491], ["O", 0.2227, 0.4548, 0.8109], ["O", 0.9436, 0.2705, 0.7964]]}, "structure_after_r2scan": {"lattice_angstrom": [[10.99, 0.0, 0.0], [0.0, 10.99, 0.0], [0.0, 0.0, 31.67]], "sites_fractional": [["Si", 0.0305, 0.0323, 0.4368], ["Si", 0.2265, 0.2397, 0.4296], ["Si", 0.0025, 0.4813, 0.4331], ["Si", 0.283, 0.7617, 0.4275], ["Si", 0.4631, 0.9793, 0.4294], ["Si", 0.7805, 0.2952, 0.4387], ["Si", 0.5186, 0.5416, 0.4335], ["Si", 0.7365, 0.7277, 0.4339], ["Ge", 0.1213, 0.372, 0.3848], ["Si", 0.3699, 0.129, 0.3891], ["Ge", 0.1226, 0.8748, 0.3944], ["Si", 0.3911, 0.6354, 0.3837], ["Ge", 0.6207, 0.3791, 0.3961], ["Si", 0.878, 0.1353, 0.3969], ["Ge", 0.6252, 0.8757, 0.3936], ["Si", 0.8848, 0.627, 0.3933], ["Si", 0.9934, 0.2462, 0.3455], ["Ge", 0.2471, 0.9994, 0.3464], ["Si", 0.0003, 0.7518, 0.348], ["Ge", 0.2556, 0.5039, 0.3457], ["Si", 0.5015, 0.2514, 0.3484], ["Ge", 0.7544, 0.0062, 0.35], ["Si", 0.5106, 0.7592, 0.3435], ["Ge", 0.7536, 0.5017, 0.3487], ["Si", 0.1236, 0.1264, 0.3036], ["Si", 0.3764, 0.3736, 0.3036], ["Si", 0.1236, 0.6264, 0.3036], ["Si", 0.3764, 0.8736, 0.3036], ["Si", 0.6236, 0.1264, 0.3036], ["Si", 0.8764, 0.3736, 0.3036], ["Si", 0.6236, 0.6264, 0.3036], ["Si", 0.8764, 0.8736, 0.3036], ["Si", 0.9986, 0.0014, 0.2612], ["Si", 0.2514, 0.2486, 0.2612], ["Si", 0.9986, 0.5014, 0.2612], ["Si", 0.2514, 0.7486, 0.2612], ["Si", 0.4986, 0.0014, 0.2612], ["Si", 0.7514, 0.2486, 0.2612], ["Si", 0.4986, 0.5014, 0.2612], ["Si", 0.7514, 0.7486, 0.2612], ["Ge", 0.1236, 0.3736, 0.2178], ["Si", 0.3764, 0.1264, 0.2178], ["Ge", 0.1236, 0.8736, 0.2178], ["Si", 0.3764, 0.6264, 0.2178], ["Ge", 0.6236, 0.3736, 0.2178], ["Si", 0.8764, 0.1264, 0.2178], ["Ge", 0.6236, 0.8736, 0.2178], ["Si", 0.8764, 0.6264, 0.2178], ["Si", 0.9986, 0.2486, 0.1735], ["Ge", 0.2514, 0.0014, 0.1735], ["Si", 0.9986, 0.7486, 0.1735], ["Ge", 0.2514, 0.5014, 0.1735], ["Si", 0.4986, 0.2486, 0.1735], ["Ge", 0.7514, 0.0014, 0.1735], ["Si", 0.4986, 0.7486, 0.1735], ["Ge", 0.7514, 0.5014, 0.1735], ["Si", 0.1236, 0.1264, 0.1301], ["Si", 0.3764, 0.3736, 0.1301], ["Si", 0.1236, 0.6264, 0.1301], ["Si", 0.3764, 0.8736, 0.1301], ["Si", 0.6236, 0.1264, 0.1301], ["Si", 0.8764, 0.3736, 0.1301], ["Si", 0.6236, 0.6264, 0.1301], ["Si", 0.8764, 0.8736, 0.1301], ["Si", 0.9952, 0.0034, 0.0875], ["Si", 0.2494, 0.2508, 0.0866], ["Si", 0.0017, 0.4962, 0.0871], ["Si", 0.2507, 0.7531, 0.0886], ["Si", 0.4951, 0.9988, 0.0868], ["Si", 0.7529, 0.248, 0.0877], ["Si", 0.4986, 0.4974, 0.0896], ["Si", 0.7524, 0.7481, 0.0865], ["Ge", 0.1073, 0.355, 0.0415], ["Si", 0.3725, 0.1247, 0.0423], ["Ge", 0.1153, 0.8705, 0.0452], ["Si", 0.3762, 0.6246, 0.0488], ["Ge", 0.6124, 0.3611, 0.0462], ["Si", 0.8801, 0.1324, 0.0422], ["Ge", 0.612, 0.863, 0.0434], ["Si", 0.8827, 0.6245, 0.0433], ["Si", 0.0003, 0.2177, 0.9844], ["Ge", 0.2173, 0.0183, 0.0015], ["Si", 0.0294, 0.7221, 0.9995], ["Ge", 0.2321, 0.5109, 0.0101], ["Si", 0.5207, 0.216, 0.9992], ["Ge", 0.7306, 0.0108, 0.0068], ["Si", 0.5171, 0.707, 0.002], ["Ge", 0.7323, 0.5037, 0.0082], ["O", 0.3936, 0.0476, 0.8934], ["Ta", 0.883, 0.4255, 0.8184], ["O", 0.5542, 0.2618, 0.7143], ["Ta", 0.4942, 0.1541, 0.6691], ["O", 0.8905, 0.6222, 0.7188], ["Ta", 0.391, 0.895, 0.595], ["Ta", 0.9275, 0.1359, 0.754], ["O", 0.462, 0.7492, 0.611], ["O", 0.9274, 0.7896, 0.6279], ["O", 0.0891, 0.4957, 0.475], ["Ta", 0.3689, 0.6311, 0.647], ["O", 0.4613, 0.7946, 0.7713], ["O", 0.7966, 0.2656, 0.5815], ["O", 0.5356, 0.506, 0.9172], ["O", 0.6462, 0.0207, 0.5811], ["Ta", 0.7079, 0.32, 0.7323], ["Ta", 0.7794, 0.1007, 0.6044], ["O", 0.7683, 0.4235, 0.9601], ["O", 0.8587, 0.6486, 0.8593], ["O", 0.8629, 0.8657, 0.8791], ["O", 0.8812, 0.0394, 0.8104], ["O", 0.114, 0.124, 0.977], ["O", 0.0223, 0.8133, 0.7116], ["Ta", 0.8592, 0.9021, 0.5175], ["O", 0.7192, 0.0035, 0.5034], ["O", 0.8289, 0.5228, 0.5468], ["O", 0.6414, 0.7496, 0.9014], ["O", 0.9928, 0.7908, 0.9547], ["O", 0.1149, 0.6385, 0.8802], ["O", 0.2275, 0.8587, 0.5863], ["Ta", 0.5525, 0.6507, 0.7772], ["O", 0.172, 0.6336, 0.7486], ["O", 0.1056, 0.8621, 0.8798], ["Ta", 0.7232, 0.7487, 0.8487], ["Ta", 0.5684, 0.0601, 0.5259], ["O", 0.4188, 0.0187, 0.6324], ["O", 0.7948, 0.3883, 0.8699], ["O", 0.2728, 0.9827, 0.7435], ["O", 0.8786, 0.0206, 0.5632], ["O", 0.931, 0.5823, 0.9299], ["O", 0.0657, 0.164, 0.7161], ["Ta", 0.1317, 0.7061, 0.5739], ["Ta", 0.7012, 0.0656, 0.8195], ["O", 0.2354, 0.3479, 0.8962], ["Ta", 0.2822, 0.4946, 0.7514], ["O", 0.6234, 0.1188, 0.9852], ["O", 0.7284, 0.1684, 0.7724], ["O", 0.4491, 0.9417, 0.5421], ["Ta", 0.3852, 0.1488, 0.8439], ["O", 0.1357, 0.6266, 0.9868], ["Ta", 0.7465, 0.3795, 0.5411], ["O", 0.7504, 0.8042, 0.6869], ["O", 0.7357, 0.4198, 0.7813], ["O", 0.5176, 0.0047, 0.708], ["O", 0.4673, 0.2724, 0.9555], ["O", 0.2256, 0.6155, 0.5393], ["O", 0.0162, 0.5912, 0.5921], ["O", 0.5554, 0.6581, 0.84], ["O", 0.5267, 0.0916, 0.8178], ["O", 0.3631, 0.7879, 0.6835], ["O", 0.2237, 0.0223, 0.8454], ["O", 0.2508, 0.6573, 0.4618], ["O", 0.6807, 0.8987, 0.82], ["Ta", 0.0466, 0.9777, 0.832], ["O", 0.0113, 0.3423, 0.954], ["O", 0.3316, 0.1664, 0.6969], ["O", 0.6309, 0.62, 0.9907], ["O", 0.1346, 0.1344, 0.4493], ["O", 0.8885, 0.3942, 0.4477], ["Ta", 0.4042, 0.8942, 0.7258], ["O", 0.9953, 0.0663, 0.8806], ["Ta", 0.9802, 0.7299, 0.8983], ["Ta", 0.448, 0.3623, 0.5767], ["O", 0.7274, 0.1074, 0.8767], ["O", 0.8514, 0.2521, 0.7134], ["O", 0.4432, 0.5162, 0.7753], ["O", 0.5041, 0.059, 0.4705], ["O", 0.9768, 0.977, 0.4809], ["O", 0.2552, 0.9344, 0.9539], ["Ta", 0.1842, 0.4845, 0.8654], ["O", 0.7686, 0.7869, 0.5559], ["O", 0.8749, 0.9958, 0.7279], ["O", 0.6554, 0.1493, 0.6478], ["O", 0.3171, 0.3989, 0.5434], ["O", 0.2164, 0.6505, 0.628], ["O", 0.4353, 0.2614, 0.6248], ["O", 0.4342, 0.5109, 0.4748], ["Ta", 0.0164, 0.696, 0.7575], ["O", 0.7838, 0.9471, 0.9572], ["O", 0.3176, 0.4648, 0.9647], ["O", 0.4313, 0.5022, 0.6142], ["O", 0.5971, 0.438, 0.5576], ["O", 0.8067, 0.7903, 0.4732], ["O", 0.5231, 0.2173, 0.5444], ["O", 0.0202, 0.8199, 0.8001], ["O", 0.7153, 0.4487, 0.6926], ["Ta", 0.7458, 0.6196, 0.6892], ["O", 0.0138, 0.4264, 0.8661], ["O", 0.0859, 0.0821, 0.7851], ["O", 0.633, 0.6277, 0.4498], ["O", 0.7563, 0.6144, 0.6294], ["O", 0.4519, 0.7294, 0.956], ["O", 0.7332, 0.2899, 0.4896], ["O", 0.3486, 0.5413, 0.6976], ["Ta", 0.2217, 0.1633, 0.7412], ["O", 0.3027, 0.1992, 0.7942], ["Ta", 0.8479, 0.0379, 0.9122], ["Ta", 0.8951, 0.8838, 0.6783], ["Ta", 0.2734, 0.9213, 0.896], ["O", 0.7201, 0.6807, 0.7902], ["O", 0.2209, 0.3476, 0.7362], ["Ta", 0.2629, 0.4999, 0.4909], ["O", 0.3436, 0.5507, 0.8829], ["O", 0.9667, 0.5585, 0.7918], ["O", 0.3672, 0.7908, 0.8803], ["O", 0.27, 0.3378, 0.465], ["O", 0.4422, 0.2894, 0.8676], ["O", 0.8916, 0.1629, 0.948], ["O", 0.9971, 0.7816, 0.5445], ["Ta", 0.3997, 0.3931, 0.9197], ["Ta", 0.8612, 0.6746, 0.5857], ["O", 0.3703, 0.8718, 0.4464], ["Ta", 0.8923, 0.422, 0.9202], ["Ta", 0.4846, 0.6648, 0.901], ["O", 0.5936, 0.6433, 0.7179], ["O", 0.8778, 0.0314, 0.6467], ["O", 0.2205, 0.4714, 0.8092], ["O", 0.942, 0.2869, 0.795]]}, "definitions": "The barrier for holes is the channel's valence edge less the insulator's, and that for electrons is the insulator's conduction edge less the channel's. By our own rule, the glass's valence edge passes over one filled level for every 20 anions, which in oxides usually puts it 0.2 to 0.7 eV under the highest, and with nitrogen can put it further. Its conduction edge passes over up to as many empty levels that are spread over fewer than ten atoms.", "run_times": ["r²SCAN and HSE06 on the channel's crystal in our DFT code (8 atoms): 120 s on 16 vCPUs (Intel Xeon).", "melt, quench and vibrations of the glass with PET-MAD, 6 runs (98 atoms): 900 to 1,981 s each on 4 vCPUs (AMD EPYC, Intel Xeon).", "r²SCAN relaxation of the glass in our DFT code, 6 runs (98 atoms): 135 to 507 s each on 16 vCPUs (AMD EPYC, Intel Xeon).", "levels of the glass in our DFT code, once with HSE06 and twice with dielectric-dependent PBE0, 6 runs (98 atoms): 205 to 414 s each on 16 vCPUs (AMD EPYC).", "melt and quench of the insulator on the channel with PET-MAD, 10 runs (216 atoms): 1,011 to 1,139 s each on 16 vCPUs (AMD EPYC).", "r²SCAN relaxation of the stack in our DFT code, 10 runs (216 atoms): 142 to 474 s each on 16 vCPUs (AMD EPYC, Intel Xeon)."]}